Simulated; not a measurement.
{"formula": "NiPt12O16", "space_group": "P-1", "property": "relaxed structure and formation energy", "method": {"name": "r²SCAN+U (U = 2.4 eV on Ni)", "program": "dft", "known_error": "On oxides and halides with a U in our tests, it missed measured formation enthalpies by 0.03 eV per atom and volumes by 1% on average. Its competing phases and elements may have used any of our builds. Put on one zero, their energies agreed within 0.13 meV per atom in nine of ten, but about one magnetic run in fifty ended in another state."}, "notes": ["A learned potential took the relaxation's first steps, and DFT finished it. No distortion of lower symmetry was looked for, except any that an order of spins or orbitals brings, so the crystal may be unstable against one.", "The values with spin–orbit coupling rest on a further run, with no atom moved and the spins started along c. All the others leave it out.", "The hull is built from a list of measured and predicted phases of these elements, in the same method. Most of those were relaxed by a learned potential and then loosely by DFT, which in a few left the potential's cell as it was.", "The energies of the metals with a U, and of O₂, F₂ and Cl₂, each have a shift that is fitted to measured formation enthalpies.", "The states at the Fermi level are averaged over about 0.1 eV.", "A label such as Pt1 counts that element's sites, in the structure's order.", "The formation energy is relative to Ni's fitted energy, fcc Pt and O₂'s fitted energy.", "r²SCAN+U can choose the wrong magnetic order, or give one to a crystal that really has none.", "With a U, an order of the d orbitals can distort a crystal far more than it really does."], "caution": "Some of these results are doubtful; see the notes after them.", "structure": {"cell": {"a": 5.609, "b": 5.639, "c": 11.213, "alpha": 89.55, "beta": 89.46, "gamma": 89.49}, "sites": [["Ni", "1a", 0, 0, 0], ["Pt", "2i", 0.0041, 0.4998, 0.6256], ["Pt", "2i", 0.0108, 0.5145, 0.1251], ["Pt", "2i", 0.2459, 0.9981, 0.7512], ["Pt", "2i", 0.253, 0.0144, 0.2567], ["Pt", "2i", 0.4917, 0.7493, 0.9954], ["Pt", "2i", 0.495, 0.7494, 0.4968], ["O", "2i", 0.2049, 0.7656, 0.8871], ["O", "2i", 0.228, 0.2208, 0.8953], ["O", "2i", 0.2277, 0.7978, 0.1156], ["O", "2i", 0.2405, 0.7526, 0.3757], ["O", "2i", 0.2433, 0.2461, 0.3867], ["O", "2i", 0.2498, 0.753, 0.6255], ["O", "2i", 0.2695, 0.2637, 0.6355], ["O", "2i", 0.2804, 0.2857, 0.1413]], "relaxed_in": "r²SCAN+U (U = 2.4 eV on Ni)", "before_relaxation": {"source": "a calculated one from the Alexandria database", "space_group": "Pmmm", "cell": {"a": 5.692, "b": 5.744, "c": 11.325}, "sites": [["Ni", "1a", 0, 0, 0], ["Pt", "2o", 0.5, 0.2519, 0], ["Pt", "2p", 0.5, 0.2524, 0.5], ["Pt", "2r", 0, 0.5, 0.1258], ["Pt", "2r", 0, 0.5, 0.3731], ["Pt", "4w", 0.2498, 0, 0.253], ["O", "8A", 0.2292, 0.2303, 0.1162], ["O", "8A", 0.2511, 0.2525, 0.3751]]}}, "values": {"formation_energy_eV_per_atom": -0.684, "energy_above_hull_meV_per_atom": 0, "band_gap_eV": 0.0, "states_at_fermi_level_per_eV_per_atom": 0.33, "unenhanced_sommerfeld_coefficient_mJ_per_K2_per_mol_of_atoms": 0.78, "density_g_per_cm3": 12.44, "volume_Å3_per_atom": 12.23, "magnetic_order": "ferromagnetic", "kind_of_order_is_decided_in_this_method": false, "net_moment_μB_per_formula_unit": 2.05, "formation_energy_with_spin_orbit_eV_per_atom": -0.694, "band_gap_with_spin_orbit_eV": 0.0, "states_at_fermi_level_with_spin_orbit_per_eV_per_atom": 0.33, "dimensions_of_bonding": 3, "is_polar": false, "nearest_neighbours_Å": {"Pt–O": 1.97, "Ni–O": 2.13}, "neighbours": {"Ni": "8 O (6 at 2.13 to 2.15 and 2 at 2.78 Å)", "Pt1, Pt2, Pt3, Pt4 and Pt5": "4 O at 1.97 to 2.06 Å and 2 Pt at 2.80 to 2.83 Å [PtO₄ square, angles 78 to 100°]", "Pt6": "4 O (1 at 1.97 and 3 at 1.98 Å) and 2 Pt at 2.81 and 2.83 Å [PtO₄ square]", "O1, O2 and O3": "3 Pt at 2.00 to 2.06 Å and 1 Ni at 2.13 to 2.15 Å", "O4, O5, O6 and O7": "3 Pt at 1.97 to 1.99 Å", "O8": "3 Pt (1 at 1.99 and 2 at 2.00 Å) and 1 Ni at 2.78 Å"}, "shortest_distances_of_other_pairs_Å": {"Ni–Pt": 3.07}, "lowest_mixture_of_other_formulas": [{"formula": "Pt3O4", "space_group": "Pm-3n", "share_of_atoms": 0.603, "formation_energy_eV_per_atom": -0.66, "structure_is_from": "the Materials Project"}, {"formula": "NiPt3O6", "space_group": "Pbam", "share_of_atoms": 0.345, "formation_energy_eV_per_atom": -0.827, "structure_is_from": "the Materials Project"}, {"formula": "Pt", "share_of_atoms": 0.052}], "energy_above_that_mixture_meV_per_atom": -1}, "notes_on_the_results": {"notes": ["The crystal's relaxation moved far from the starting structure.", "The crystal's relaxation began in space group Pmmm with 29 atoms in the primitive cell, and didn't keep that symmetry.", "Through its 8 O, Ni shares edges with 12 Pt. Through their 4 O, Pt1 and Pt6 each share corners with 8 Pt (Pt–O–Pt 116 to 123°). Through their 4 O, Pt2 and Pt5 each share edges with 2 Ni, and corners with 8 Pt (Pt–O–Pt 112 to 124°). Through their 4 O, Pt3 and Pt4 each share an edge with 1 Ni, and corners with 8 Pt (Pt–O–Pt 113 to 124°).", "Another structure of this formula, one from the Materials Project in space group R-3, lies 1 meV per atom below the crystal, which counts as a tie, and has nearly the same volume.", "The magnetic order is undecided, since the lowest states are too close to rank with confidence.", "Occupations of the d shells' natural orbitals, out of 1 for each spin, with U = 2.4 eV on Ni: Ni, majority 1.00 × 4, 0.99 and minority 1.00 × 2, 0.99, 0.16, 0.15.", "The electrons with a U may settle in several states, and this is the lowest that a search found in this cell. The orbitals with a U have less symmetry than the starting structure, and the atoms were free to follow.", "The crystal comes out as a metal with its U, which suits insulators: a U favours moments, and an order of charges or orbitals that would open a gap can be missed."]}, "run_times": {"relaxation_and_ground_state": ["The learned potential PET-OMat, first guess at the structure, which DFT may not use (29 atoms): 9 s on 4 vCPUs (Intel Xeon).", "r²SCAN+U single point, 2 runs (29 atoms, 24 k-points, spin-polarised): 2.6 to 3.5 min each on 4 vCPUs.", "r²SCAN+U search for the lowest filling of the orbitals, 3 runs (29 atoms, 8 k-points, spin-polarised, light settings): 4.0 to 14 min each on 4 vCPUs, summing to 31 min.", "r²SCAN+U single point, 3 runs (29 atoms, 24 k-points, spin-polarised): 72 s to 1.7 min each on 4 vCPUs, summing to 4.3 min.", "r²SCAN+U single point, 25 runs: from 12 s (29 atoms, 16 k-points, spin-polarised, light settings) to 4.3 min (29 atoms, 288 k-points, spin-polarised) on 16 vCPUs, summing to 21 min.", "r²SCAN+U relaxation, 5 runs (spin-polarised): from 1.9 min (29 atoms, 128 k-points, 8 steps) to 9.2 min (58 atoms, 144 k-points, 4 steps) on 16 vCPUs, summing to 19 min.", "r²SCAN+U single point with band energies (29 atoms, 288 k-points, bands at 322 k-points, spin-polarised): 3.4 min on 16 vCPUs (AMD EPYC).", "r²SCAN+U single point with density of states (29 atoms, 60 k-points, 480-point k-mesh for the density of states, spin-polarised): 99 s on 16 vCPUs (AMD EPYC).", "r²SCAN+U+SOC single point with density of states (29 atoms, 60 k-points, 480-point k-mesh for the density of states): 4.1 min on 16 vCPUs (AMD EPYC).", "Together these used 16 vCPU-hours."]}}